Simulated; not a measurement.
{"formula": "C14H12CuN4O4", "space_group": "P2_1/c", "property": "orbital make-up of the electronic states", "method": {"name": "r²SCAN+rVV10, with Löwdin's projections of the states", "program": "our DFT code", "known_error": "In our tests on 61 crystals, our DFT code and VASP agreed within 0.05 eV on a centre and 1 point on a share nine times in ten, but another choice of orbitals often changes a share by 10 to 60% of itself, and typically moves a centre by 0.1 eV, or by 0.3 for an early metal's d and 0.7 for a metal's p."}, "notes": ["Our DFT code projects the states on free atoms' orbitals, made orthogonal by Löwdin's method, and our own script averages over energy, so counts and shares are approximate.", "A shell's centre is the mean energy of the middle 80% of its filled states, over all its element's atoms, and its marks are the means around their 10% and 90% points. Its count includes its share of the bonds, so a formally empty shell has one too.", "Energies are from the valence-band top, and states are counted down to −12 eV. A shell may have gaps between its marks, so its centre is a mean and needn't be a level. Weight in a distant band can pull a mark far out, and the centre too.", "The shares of the highest filled and the lowest empty state are means over any states that are degenerate with them. Those within 0.3 eV can differ, since a flatter band nearby can outweigh that state.", "The rest of the states lies in shells that aren't named, such as most elements' outer s, or in no orbital, as between the atoms. Most metals' empty p shells aren't projected on, so their neighbours' counts and shares take in part of that weight.", "The remaining notes are on the crystal's structure and ground state.", "r²SCAN binds monovalent Cu in oxides too weakly against divalent Cu and the metal, by about 0.1 eV for each Cu atom in our test against measurement. So it makes Cu₂O unstable against CuO and Cu, though the real one is stable.", "Without a U, the gap in r²SCAN+rVV10 of a compound with moments on an open d shell can be several times too narrow.", "r²SCAN+rVV10 can choose the wrong magnetic order, or give one to a crystal that really has none."], "caution": "Some of these results are doubtful; see the notes after them.", "structure": {"cell": {"a": 8, "b": 10.231, "c": 8.489, "beta": 107.49}, "sites": [["Cu", "2a", 0, 0, 0], ["C", "4e", 0.0422, 0.2421, 0.9134], ["C", "4e", 0.2291, 0.5019, 0.2867], ["C", "4e", 0.3206, 0.0026, 0.4769], ["C", "4e", 0.3266, 0.6417, 0.4854], ["C", "4e", 0.384, 0.0369, 0.3478], ["C", "4e", 0.4346, 0.6502, 0.3883], ["C", "4e", 0.4365, 0.5329, 0.1286], ["O", "4e", 0.0525, 0.6457, 0.6567], ["O", "4e", 0.1402, 0.2436, 0.0575], ["N", "4e", 0.1997, 0.5489, 0.4212], ["N", "4e", 0.3696, 0.5618, 0.2615], ["H", "4e", 0.0321, 0.1717, 0.3327], ["H", "4e", 0.1596, 0.0769, 0.7097], ["H", "4e", 0.1808, -0.0004, 0.4579], ["H", "4e", 0.2947, 0.0652, 0.2294], ["H", "4e", 0.3301, 0.6944, 0.596], ["H", "4e", 0.451, 0.2092, 0.103]], "relaxed_in": "r²SCAN+rVV10", "starting_structure": "a measured one from the Crystallography Open Database"}, "values": {"filled_shells": {"Cu 3d": {"electrons_per_atom": 9.3, "centre_eV": -2.27, "lower_mark_eV": -4.6, "upper_mark_eV": -1.0}, "C 2p": {"electrons_per_atom": 2.6, "centre_eV": -5.64, "lower_mark_eV": -10.1, "upper_mark_eV": -1.3}, "O 2p": {"electrons_per_atom": 4.7, "centre_eV": -3.7, "lower_mark_eV": -7.5, "upper_mark_eV": -1.1}, "N 2p": {"electrons_per_atom": 3.3, "centre_eV": -5.82, "lower_mark_eV": -10.5, "upper_mark_eV": -2.2}, "H 1s": {"electrons_per_atom": 0.7, "centre_eV": -7.0, "lower_mark_eV": -10.3, "upper_mark_eV": -3.5}}, "shares_within_0.3_eV_of_the_valence_band_top_percent": {"O 2p": 34, "Cu 3d": 32, "N 2p": 16, "H 1s": 5, "C 2p": 4, "the rest": 9}, "shares_within_0.3_eV_of_the_conduction_band_bottom_percent": {"Cu 3d": 57, "O 2p": 20, "N 2p": 11, "H 1s": 2, "C 2p": 2, "the rest": 8}, "shares_of_the_highest_filled_state_percent": {"O 2p": 34, "Cu 3d": 30, "N 2p": 16, "C 2p": 7, "H 1s": 5, "the rest": 8}, "shares_of_the_lowest_empty_state_percent": {"Cu 3d": 57, "O 2p": 19, "N 2p": 11, "C 2p": 3, "H 1s": 2, "the rest": 8}, "other_spins_edge_below_the_valence_band_top_eV": 0.62, "other_spins_edge_above_the_conduction_band_bottom_eV": 1.25, "top_and_bottom_have_opposite_spins": true}, "ground_state": {"method": "r²SCAN+rVV10", "program": "our DFT code", "energy_above_hull_meV_per_atom": 240, "magnetic_order": "ferromagnetic", "kind_of_order_is_decided_in_this_method": false}, "notes_on_the_results": {"notes": ["What a shell has below the lowest energy that is counted, as in the 2s bands of N, O and F, is left out, so its count can be short. That limit may run through a band here, so the marks and centres of C 2p, N 2p and H 1s may depend on it.", "The remaining notes are on the crystal's structure and ground state.", "The magnetic order is undecided, since the lowest states are too close to rank with confidence."]}, "run_times": {"this_property": ["Our DFT code, r²SCAN+rVV10 single point with density of states (70 atoms, 36 k-points, 336-point k-mesh for the density of states, spin-polarised): 12 min on 16 vCPUs (AMD EPYC)."]}}